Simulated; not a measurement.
{"film": "NiSi2", "face": "NiSi₂(111)", "precursor": "Ni(dmap)2", "co_reactants": ["SiH3Cl"], "abbreviations": {"Hdmap": "1-dimethylamino-2-propanol, C5H13NO", "dmap": "1-dimethylamino-2-propoxide, C5H12NO"}, "about": "A calculated cycle of thermal atomic layer deposition (ALD), in growth on one face of the film itself, so it says nothing of nucleation on another material. Its values are calculated, and use a measurement only where they say so. The precursor and the process may never have been tried, and volatility wasn't calculated. * marks an adsorbed species, (g) a gas and (s) a solid. Formulas show which atoms are joined, and no multiple bonds.", "caveat": "In rev-vdW-DF2's tests of this slab with Cl, CO and an adatom, a finer k-mesh than the energies' moved an energy of adsorption by up to 0.02 eV (2.5%), a wider cell (where the site was the same) by 0.009 eV (1.1%), and more held layers by 0.01 eV (1.2%), where the percentages are of those energies' mean size.", "series": ["Thermal ALD on NiSi₂(111) with SiH3Cl, in which the metal's precursor changes", "Thermal ALD on NiSi₂(111) from Ni(dmap)2, in which the co-reactant changes", "Thermal ALD from Ni(dmap)2 and SiH3Cl, in which the film or its face changes"], "conditions": "Ni(dmap)2 at 10 Pa for 2 s, then SiH3Cl at 100 Pa for 10 s, each followed by 5 s in vacuum.", "method": {"slab": "The slab was cut from the crystal at rev-vdW-DF2's lattice (a = 5.437 Å), and is 10.9 Å thick, with its lowest 50% of atoms held and Si outermost. In rev-vdW-DF2 it had the lowest surface energy of 18 endings of 9 low-index faces that aren't polar, each in its smallest cell, at chemical potentials midway between those of the film's equilibria with its two neighbouring solids.", "dft": "Plane-wave PAW DFT in our DFT code. Each adsorbed fragment and each step was calculated alone on a slab about 11 to 14 Å wide. Learned potentials proposed poses and paths, and rev-vdW-DF2 gave the structures and the adsorbates' harmonic vibrations. r²SCAN+rVV10, optB88-vdW and RPBE are single points on those. optB88-vdW is close kin to rev-vdW-DF2, so their agreement shows little. RPBE has no dispersion, and can leave a molecule unbound on those structures, which acts as a false barrier to its landing, so its kinetics means little for bulky precursors.", "network": "The steps were listed by rule: the loss of each ligand, the scissions of small fragments, chosen transfers of H and of ligands, and the ways to volatile products. A step outside that list may be faster. A metal complex or silane that any of our cycles doses is taken only in the pose in which it lands, even where a step makes it on the face. Some have a form that is lower by 0.2 to about 2 eV, so such a step can be far too slow. A larger ligand breaks down only by the one or two routes that a rough search with the learned potential PET-MAD found easiest, and takes H in one order. That choice matters: for one Ru precursor, adding other cycles' carbon fragments cut the growth 7 to 600 times, and the precursor's own deposition thousands of times.", "rates": "Harmonic transition-state theory, on the adsorbates' own modes less a saddle's lowest, with those under 50 cm⁻¹ raised to that, and ideal gases with their full entropy. There's no tunnelling, and equivalent paths count once. Diffusion and a molecule's landing in its adsorbed state are assumed to have no barrier. An atom joins or leaves a solid, with no barrier, as a bare adatom. On a flat face a lone one usually lies well above the solid, so the last ligand may leave more easily at a real step or island. A metal atom can also do so with one of the face's O, as at a kink, and in a further run with one halogen. Either can give etching, which may or may not be real. Where DFT's layers of a compound film's own elements, or of Al or Zn, gather into islands, atoms also pass straight between those and the solids, which can speed etching as well as growth, though a step's values are a lone adatom's. Other atoms first have to leave theirs.", "simulation": "Our own mean-field rate equations, with 15 sites a nm² and nothing fitted to measurements, ran from the clean face for up to 100 cycles. Residues can go on building up for thousands, so even a growth that isn't marked as still changing may later fall, or stop. By-products never return, one with a metal, Si or B but no C or H leaves no faster than its vapour pressure in that functional allows (where it isn't also a reactant, and the calculated solids and 100 Pa of O2 can make it up; RPBE's is often many powers of ten above the others', and can give false etching), and the face keeps its structure. In a cycle, residues stay on top and block the face, and a solid that their chemical potentials favour is only noted. The precursor was also run by itself, on the steps that all its cycles on this face share, and once more with its metal's carbides, nitrides, oxides and phosphides free to grow and one atomic layer of the film within reach. Any carbon of its own can also become graphite, with no barrier, in a third such run, and in no other. In those three its own O, and its N except on a nitride, are crowded as its other fragments are. No other solid has a surface of its own, so the model can miss the growth of an oxide that ends a real window. The cycles ended sooner only where they repeated exactly, or were very slow to integrate. Any others are marked as still changing if their deposit varied by over 5% plus 0.005 atoms a nm² in the last 30, unless they swing. A swing's mean can depend on the time steps. The metal and each calculated compound of the film's two elements can grow, with no barrier to nucleation or to mixing, though a bare metal atom reaches a compound only through its pure solid, and one atomic layer of the earlier film can react in each cycle, or in the whole of a reactant's run by itself. Many windows rest on that depth. Si or B that nothing takes up stays adsorbed, so its dose limits itself by assumption. Bare foreign adatoms that are under 1e-20 a site name no solid, unless the face also holds islands of them, or bare carbon chains.", "crowding": "A fragment's binding weakens as in DFT's layers of it, or of one with the same two or more atoms other than H, and steeply beyond the densest, which a small cell can make too sharp for a large ligand. Any other, and NH3, is raised by the layer's spreading pressure times its van der Waals footprint, and if it's volatile by at most its binding. Any attraction in DFT's layers is left out, unless single atoms gather into islands. A gas with a calculated vapour pressure counts as volatile above 1e-4 Pa, a sharp switch that can itself start or stop the growth. Only this cycle's own layers lend their curves, so another cycle on this face may crowd the same fragment differently. A molecule that may lie on top of the layer takes almost no room, so one that evaporates slowly can pile up past a layer. A metal complex's saddle is raised as its reactants are, and any other by the mean of its two sides. There are no hydrogen bonds between unlike species, so NH3 and H2O are hindered too much. In 5678 of our rev-vdW-DF2 calculations of a fragment or a saddle in a layer of another, made after this rule was chosen, the mean rise was 0.52 eV, and 0.80 eV by this rule, whose mean error was 0.50 eV (77% of the rises' mean size). 40% of those layers were of O, CO, Cl or F, and 75% on pure metals. A full layer can jam, since a step's products need their whole size in it, which can give a false lack of growth. Growth can be very sensitive to those sizes: making one residue 7% smaller cut one cycle's a hundredfold, and giving fragments that differ only in H their own sizes, in place of one, moved some onsets by over 200 K, in several functionals alike. The model also assumes that H crowds only H, that bare metal atoms crowd only each other, that a co-reactant's own O, N, halogen, Si, B, Al or Zn species crowd only each other (but for O beside a halide or oxide precursor), and that all the rest crowd each other. In DFT's layers those groups do crowd each other. The assumption stands in for a real layer's defects and for reactions on top of it, so the groups' amounts can add up to more than a real face holds. One further run has a single group. Where a layer was calculated in two cells, and its lone fragment binds more strongly in the wider one than in the narrower, that gain is left out, as is any smaller repulsion."}, "checks_against_measurements": ["This model missed our pass mark against published processes (70% of each outcome right, and temperatures within 50 K, better than guessing their median and 75% in order). So did an earlier version, whose cases guided its changes. It ran at its own doses, on flat faces, and is fitted to no case, but wasn't built blind to any. Growth counted, self-limited or not, at any temperature that the paper tried, unless one foreign solid stayed favoured. The figures are rev-vdW-DF2's. Its new cases are too few for a pass. Of 6 processes that grew the metal, it grew it in 3, but all of those are just old cases with one more dose. In 6 that grew an oxide or a nitride, it grew no metal, but nothing else either. For 7 precursors, its temperatures of decomposition were a mean 219 K from the published ones (42% of the absolute temperature; +162 K with its sign), or 120 K (23%; +40 K) if their carbon can become graphite, against 85 K for guessing their median. Many of the published ones are only upper bounds, and one is disputed. On the old cases, which are no test of the changes, it grew the metal in 19 of the 24 that did (RPBE in 4, and rev-vdW-DF2 in 2 if every adsorbate crowds every other), and wrongly in 3 of the 11 that didn't. It was off by 78 K (16%; +58 K) in 18 lowest reported temperatures of growth, against 47 K for guessing, and by 267 K (50%; +255 K) in 8 of decomposition, or 126 K (24%; +37 K) with graphite, against 86 K. Temperatures outside 50 to 650 °C count as those ends, and without graphite 9 of the 15 precursors didn't decompose below 650 °C. Most of the processes that grew the metal burn the ligands of Ru, Rh or Ir, and none confirms the model's growth from a chloride, or of a silicide or an aluminide.", "Against the tabulated enthalpies of 26 whole reactions of 12 precursors (halides, carbonyls and RuO₄), for each molecule of precursor, the mean absolute error was 1.57 eV (47% of the mean size) in rev-vdW-DF2, 1.59 (47%) in r²SCAN+rVV10, 1.94 (57%) in optB88-vdW and 1.76 (52%) in RPBE. Every one was too far uphill in every method, so the methods' spread doesn't show this error. VASP repeated three of them in all but RPBE, and was a further 0.05 to 0.36 eV uphill (2% to 13% of the error). In rev-vdW-DF2, 93 differences between them of over 0.3 eV (5.1 on average) were 15% off, and 95% had the right sign. So rev-vdW-DF2 missed our pass mark (0.5 eV and 15%). For 3 that burn two precursors' ligands, the mean absolute error was 5.53 eV (8.9% of the mean size) in rev-vdW-DF2, 4.46 (7.1%) in r²SCAN+rVV10, 5.67 (9.1%) in optB88-vdW and 4.88 (7.8%) in RPBE. So rev-vdW-DF2 missed our pass mark (the same).", "Against 15 barriers of small molecules on Ru, Rh, Ir and NiAl, derived from measurements (three are those of functionals that match molecular beams, one of them RPBE), the mean absolute error was 0.41 eV (46% of the mean size) in rev-vdW-DF2, 0.50 (55%) in r²SCAN+rVV10, 0.35 (39%) in optB88-vdW and 0.16 (18%) in RPBE. On average rev-vdW-DF2 put the 7 from the gas 0.56 eV (77%) too low, the 5 splittings on the surface 0.29 eV (31%) too low and the 3 recombinations 0.28 eV (22%) too high. In rev-vdW-DF2, 29 differences between them of over 0.2 eV (0.87 on average) were 58% off, and 86% had the right sign. So rev-vdW-DF2 missed our pass mark (0.2 eV and 25%, with differences under 50% off and 85% right in sign). RPBE met it. Trends between faces are barely tested. No measured case had a halogen, a precursor or a large ligand, or was on Mo or a silicide.", "Against 9 binding energies of H, O and small molecules on Ru, Rh and Ir, derived from measurements, the mean absolute error was 0.33 eV (29% of the mean size) in rev-vdW-DF2, 0.49 (43%) in r²SCAN+rVV10, 0.33 (29%) in optB88-vdW and 0.29 (25%) in RPBE. In rev-vdW-DF2, all of them were too strong. RPBE's error is mostly that of NH₃ and two alkanes, which it binds too weakly or not at all. In rev-vdW-DF2, 7 differences between them of over 0.2 eV (0.61 on average) were 25% off, and 100% had the right sign. So rev-vdW-DF2 missed our pass mark (0.2 eV and 25%, with differences under 50% off and 85% right in sign). Trends between faces are barely tested. No measured case had a halogen, a precursor or a large ligand, or was on Mo or a compound."], "this_network": {"fragments": 99, "steps": {"with a saddle": 146, "with no saddle on their lowest proposed path": 5, "with an estimated top": 5, "dropped, since a fragment of theirs falls apart by itself": 2}, "layers": 23}, "how_steps_are_given": "Each functional's list is the reaction energy and the barrier (electronic, in eV), and log10 of the rate constant per second at 200, 300 and 400 °C. All are for the bare face, and count from reactants that lie apart, so crowding changes them. A rate is the constant times each reactant's coverage, and a landing's is for one site at its dose's pressure. The bonds and the prefactor are rev-vdW-DF2's, and the prefactor goes with the electronic barrier at 300 °C. The lists of fastest steps rank only scissions, chosen transfers and desorption, and not additions or most other reverse steps, which may be faster.", "cycle": {"simulation": "rev-vdW-DF2's at 400 °C", "outcome": "no growth of NiSi2, with solid SiO2 favoured", "route": "A closed route for one unit of film, which doesn't run at any useful rate. It's pieced together from the commonest steps in any of that simulation's cycles, with a preference for taking up a co-reactant and for ordinary by-products.", "net": {"reaction": "Ni(dmap)2(g) + 2 SiH3Cl(g) → NiSi2(s) + CH3N(CH3)CH2C(CH3)O(g) + CH3CHCH2(g) + CH3NCH2(g) + 2 H2(g) + 2 HCl(g) + H2O(g)", "electronic energy, and free energy at 200, 300 and 400 °C with each gas at 1 bar, in eV": {"rev-vdW-DF2": [1.62, -2.6, -3.39, -4.19], "r²SCAN+rVV10": [2.09, -2.13, -2.92, -3.72], "optB88-vdW": [2.09, -2.13, -2.92, -3.72], "RPBE": [0.56, -3.66, -4.45, -5.25]}, "agreement": "The functionals agree on the sign at 300 °C, where they differ by up to 1.53 eV, or 45% of its mean size.", "by_other_methods": {"about": "Enthalpy at 298 K, partly from measurement. The gases and the solid's free atoms are in each method, in Gaussians, with rev-vdW-DF2's vibrations. The atoms condense by their elements' measured enthalpies of sublimation (CRC Handbook, 2000), and a compound forms from its elements in rev-vdW-DF2. It has no spin–orbit coupling, whose lowering of a heavy atom would put deposition further downhill. No rate or simulation uses it. Against the tabulated enthalpies of 12 reductions of gaseous halides and oxides by H₂, the mean absolute error was 0.46 eV (20% of the mean size) in ωB97M-V, 0.55 (23%) in ωB97M(2) and 0.35 (15%) in CCSD(T). So ωB97M-V missed our pass mark (0.5 eV and 15%). On the 26 reactions by which the slabs' methods were checked, the mean absolute error was 0.72 eV (21% of the mean size) in ωB97M-V, 0.85 (25%) in ωB97M(2) and 0.32 (9.4%) in CCSD(T). On the 3 that burn ligands, the mean absolute error was 1.68 eV (2.7% of the mean size) in ωB97M-V, 1.68 (2.7%) in ωB97M(2) and 0.32 (2.1%) in CCSD(T) (on the 1 that gave a value). No scored case had Rh or Ir. The double hybrid ωB97M(2) can break down on Ni and Co complexes: it gives 4.0 eV for Ni(CO)4 → Ni + 4 CO, over twice CCSD(T)'s 1.9. No scored case had Co.", "enthalpy_at_25_°C_eV": {"CCSD(T)": 1.69, "ωB97M-V": 1.29, "ωB97M(2)": 2.18}}}, "doses": [{"dose": "Ni(dmap)2", "sum": "Ni(dmap)2(g) + 2 Si* → NiSi2(s) + CH3N(CH3)CH2C(CH3)O(g) + CH3CHCH2(g) + CH3NCH2(g) + H2(g) + O*", "steps": [{"step": "Ni(dmap)2(g) → Ni(dmap)2*", "rev-vdW-DF2": [-1.5, 0.0, 3.7, 3.7, 3.6], "r²SCAN+rVV10": [-1.72, 0.0, 3.7, 3.7, 3.6], "optB88-vdW": [-1.69, 0.0, 3.7, 3.7, 3.6], "RPBE": [0.05, 0.05, -3.4, -3.0, -2.7]}, {"step": "Ni(dmap)2* → Ni(CH3N(CH3)CH2C(CH3)O)(dmap)* + H*", "note": "Its top isn't a converged saddle, but is held where a learned potential's was.", "rev-vdW-DF2": [-1.56, 0.63, 9.0, 9.9, 10.6], "r²SCAN+rVV10": [-1.64, 0.41, 11.4, 11.9, 12.3], "optB88-vdW": [-1.55, 0.57, 9.7, 10.5, 11.0], "RPBE": [-0.99, 0.69, 8.4, 9.4, 10.1], "log10_prefactor": 15.5}, {"step": "Ni(CH3N(CH3)CH2C(CH3)O)(dmap)* → Ni(dmap)* + CH3N(CH3)CH2C(CH3)O*", "rev-vdW-DF2": [-1.32, 9.0, 9.7, 10.2], "r²SCAN+rVV10": [-1.32, 0.45, 8.2, 9.0, 9.6], "optB88-vdW": [-1.23, 0.39, 8.9, 9.6, 10.1], "RPBE": [-1.33, 0.4, 8.7, 9.5, 10.0], "bonds_at_the_saddle": "Ni–O 2.02 Å", "log10_prefactor": 13.0}, {"step": "Ni(dmap)* → Ni* + dmap*", "note": "Its lowest proposed path had no saddle. Any further barrier is the height of a pose on that path over the lowest one.", "rev-vdW-DF2": [0.15, 0.58, 8.5, 9.6, 10.4], "r²SCAN+rVV10": [0.15, 0.64, 7.9, 9.1, 10.0], "optB88-vdW": [0.18, 0.56, 8.7, 9.8, 10.6], "RPBE": [0.2, 0.3, 10.8, 11.3, 11.6], "log10_prefactor": 14.7}, {"step": "dmap* → CH3N(CH3)CHCH(CH3)O* + H*", "rev-vdW-DF2": [0.61, 1.4, 1.0, 3.3, 5.0], "r²SCAN+rVV10": [0.58, 1.5, 0.0, 2.5, 4.3], "optB88-vdW": [0.56, 1.38, 1.2, 3.6, 5.2], "RPBE": [0.48, 1.07, 4.5, 6.3, 7.5], "bonds_at_the_saddle": "C–H 2.03 Å", "log10_prefactor": 15.7}, {"step": "CH3N(CH3)CHCH(CH3)O* → CH3N(CH2)CHCH(CH3)O* + H*", "note": "Its lowest proposed path had no saddle. Any further barrier is the height of a pose on that path over the lowest one.", "rev-vdW-DF2": [-0.25, 0.82, 5.1, 6.5, 7.5], "r²SCAN+rVV10": [-0.42, 0.79, 5.4, 6.8, 7.8], "optB88-vdW": [-0.24, 0.83, 4.9, 6.4, 7.5], "RPBE": [-0.11, 0.89, 4.4, 6.0, 7.1], "log10_prefactor": 13.7}, {"step": "CH3N(CH2)CHCH(CH3)O* → CH3CH(O)CHN(CH2)CH2* + H*", "rev-vdW-DF2": [-0.01, 0.86, 4.3, 5.7, 6.7], "r²SCAN+rVV10": [-0.05, 0.83, 4.6, 5.9, 6.8], "optB88-vdW": [-0.05, 0.85, 4.4, 5.8, 6.7], "RPBE": [0.04, 0.94, 3.5, 5.0, 6.1], "bonds_at_the_saddle": "C–H 1.86 Å", "log10_prefactor": 13.2}, {"step": "CH3CH(O)CHN(CH2)CH2* → CH3CHCHN(CH2)CH2* + O*", "rev-vdW-DF2": [0.14, 1.05, 2.9, 4.8, 6.2], "r²SCAN+rVV10": [0.13, 1.07, 2.7, 4.7, 6.0], "optB88-vdW": [0.09, 1.04, 3.0, 4.9, 6.2], "RPBE": [0.03, 1.2, 1.3, 3.5, 5.0], "bonds_at_the_saddle": "C–O 2.02 Å", "log10_prefactor": 14.1}, {"step": "CH3N(CH3)CH2C(CH3)O* → CH3N(CH3)CH2C(CH3)O(g)", "rev-vdW-DF2": [1.9, 1.9, 1.4, 4.7, 7.0], "r²SCAN+rVV10": [2.09, 2.09, -0.7, 3.0, 5.6], "optB88-vdW": [2.01, 2.01, 0.3, 3.8, 6.2], "RPBE": [0.32, 0.32, 13.0, 13.1, 13.1], "log10_prefactor": 21.4}, {"step": "CH3CHCHN(CH2)CH2* → CH2CHCHN(CH2)CH2* + H*", "rev-vdW-DF2": [0.62, 1.22, 1.5, 3.6, 5.0], "r²SCAN+rVV10": [0.58, 1.3, 0.7, 2.9, 4.4], "optB88-vdW": [0.56, 1.2, 1.8, 3.7, 5.1], "RPBE": [0.68, 1.16, 2.2, 4.1, 5.4], "bonds_at_the_saddle": "C–H 1.65 Å", "log10_prefactor": 14.3}, {"step": "CH2CHCHN(CH2)CH2* → CH2NCH2* + CH2CHCH*", "rev-vdW-DF2": [0.0, 1.41, -0.2, 2.2, 4.0], "r²SCAN+rVV10": [-0.12, 1.51, -1.4, 1.3, 3.1], "optB88-vdW": [-0.03, 1.39, 0.0, 2.4, 4.1], "RPBE": [-0.05, 1.33, 0.6, 2.9, 4.5], "bonds_at_the_saddle": "C–N 2.02 Å", "log10_prefactor": 14.6}, {"step": "CH2NCH2* + H* → CH3NCH2*", "rev-vdW-DF2": [-0.17, 0.61, 7.0, 8.1, 8.9], "r²SCAN+rVV10": [0.0, 0.78, 5.1, 6.5, 7.5], "optB88-vdW": [-0.22, 0.59, 7.2, 8.2, 9.0], "RPBE": [-0.42, 0.47, 8.4, 9.3, 9.9], "bonds_at_the_saddle": "C–H 1.77 Å", "log10_prefactor": 13.4}, {"step": "CH2CHCH* + H* → CH3CHCH*", "rev-vdW-DF2": [-0.1, 0.98, 2.8, 4.6, 5.9], "r²SCAN+rVV10": [0.04, 1.16, 0.9, 3.0, 4.5], "optB88-vdW": [-0.08, 1.03, 2.3, 4.2, 5.5], "RPBE": [-0.33, 1.03, 2.3, 4.2, 5.5], "bonds_at_the_saddle": "C–H 1.74 Å", "log10_prefactor": 13.2}, {"step": "CH3CHCH* + H* → CH3CHCH2*", "rev-vdW-DF2": [-0.3, 1.04, 1.2, 3.0, 4.3], "r²SCAN+rVV10": [-0.2, 1.16, -0.1, 1.9, 3.4], "optB88-vdW": [-0.26, 1.16, -0.1, 1.9, 3.4], "RPBE": [-0.08, 1.38, -2.4, 0.0, 1.7], "bonds_at_the_saddle": "C–H 1.70 Å", "log10_prefactor": 12.2}, {"step": "CH3CHCH2* → CH3CHCH2(g)", "rev-vdW-DF2": [1.07, 1.07, 7.2, 9.0, 10.3], "r²SCAN+rVV10": [1.23, 1.23, 5.4, 7.6, 9.1], "optB88-vdW": [1.1, 1.1, 6.8, 8.7, 10.1], "RPBE": [0.33, 0.33, 13.0, 13.1, 13.1], "log10_prefactor": 18.4}, {"step": "CH3NCH2* → CH3NCH2(g)", "rev-vdW-DF2": [1.36, 1.36, 3.8, 6.1, 7.8], "r²SCAN+rVV10": [1.5, 1.5, 2.3, 4.9, 6.7], "optB88-vdW": [1.41, 1.41, 3.2, 5.7, 7.4], "RPBE": [0.59, 0.59, 11.9, 12.9, 13.1], "log10_prefactor": 18.1}, {"step": "2 H* → H2*", "rev-vdW-DF2": [0.52, 1.32, 0.0, 2.3, 3.9], "r²SCAN+rVV10": [0.79, 1.58, -2.8, 0.0, 1.9], "optB88-vdW": [0.54, 1.36, -0.5, 1.9, 3.5], "RPBE": [0.45, 1.36, -0.5, 1.9, 3.5], "bonds_at_the_saddle": "H–H 1.08 Å", "log10_prefactor": 13.9}, {"step": "H2* → H2(g)", "rev-vdW-DF2": [0.05, 0.05, 11.3, 11.2, 11.1], "r²SCAN+rVV10": [0.04, 0.04, 11.4, 11.3, 11.2], "optB88-vdW": [0.06, 0.06, 11.1, 11.1, 11.0], "RPBE": [-0.02, 0.0, 12.0, 11.8, 11.6], "log10_prefactor": 11.6}, {"step": "Ni* → Ni(s)", "reaction_energy_eV": {"rev-vdW-DF2": 0.28, "r²SCAN+rVV10": 0.28, "optB88-vdW": 0.23, "RPBE": 0.4}}, {"step": "Ni(s) + Si* → NiSi(s)", "reaction_energy_eV": {"rev-vdW-DF2": -1.08, "r²SCAN+rVV10": -1.17, "optB88-vdW": -0.95, "RPBE": -0.95}}, {"step": "NiSi(s) + Si* → NiSi2(s)", "reaction_energy_eV": {"rev-vdW-DF2": -0.1, "r²SCAN+rVV10": -0.3, "optB88-vdW": 0.01, "RPBE": -0.04}}]}, {"dose": "SiH3Cl", "sum": "2 SiH3Cl(g) + O* → H2(g) + 2 HCl(g) + H2O(g) + 2 Si*", "steps": [{"step": "SiH3Cl(g) → SiH3Cl*", "times": "2", "rev-vdW-DF2": [-0.29, 0.0, 5.0, 5.0, 4.9], "r²SCAN+rVV10": [-0.3, 0.0, 5.0, 5.0, 4.9], "optB88-vdW": [-0.36, 0.0, 5.0, 5.0, 4.9], "RPBE": [0.15, 0.15, 0.9, 1.5, 1.9]}, {"step": "SiH3Cl* → SiH2Cl* + H*", "times": "2", "rev-vdW-DF2": [-0.75, 0.52, 6.8, 7.6, 8.2], "r²SCAN+rVV10": [-0.97, 0.56, 6.4, 7.3, 7.9], "optB88-vdW": [-0.73, 0.57, 6.3, 7.2, 7.9], "RPBE": [-0.64, 0.62, 5.8, 6.8, 7.5], "bonds_at_the_saddle": "Si–H 1.66 Å", "log10_prefactor": 12.2}, {"step": "SiH2Cl* → SiHCl* + H*", "times": "2", "rev-vdW-DF2": [0.07, 0.72, 5.0, 6.2, 7.1], "r²SCAN+rVV10": [0.06, 0.78, 4.3, 5.7, 6.6], "optB88-vdW": [0.09, 0.8, 4.1, 5.5, 6.5], "RPBE": [0.06, 0.77, 4.5, 5.8, 6.8], "bonds_at_the_saddle": "Si–H 1.74 Å", "log10_prefactor": 12.6}, {"step": "SiHCl* → SiH* + Cl*", "times": "2", "rev-vdW-DF2": [-0.26, 0.27, 9.8, 10.3, 10.6], "r²SCAN+rVV10": [-0.34, 0.29, 9.5, 10.1, 10.4], "optB88-vdW": [-0.24, 0.31, 9.4, 9.9, 10.3], "RPBE": [-0.2, 0.38, 8.6, 9.3, 9.8], "bonds_at_the_saddle": "Si–Cl 2.50 Å", "log10_prefactor": 12.6}, {"step": "SiH* → Si* + H*", "times": "2", "note": "Its lowest proposed path only rose, with no saddle, so the barrier is a lower bound for that path.", "rev-vdW-DF2": [-0.28, 0.14, 11.8, 12.0, 12.2], "r²SCAN+rVV10": [-0.3, 0.19, 11.3, 11.6, 11.8], "optB88-vdW": [-0.32, 0.14, 11.8, 12.0, 12.2], "RPBE": [-0.33, 0.14, 11.8, 12.0, 12.1], "log10_prefactor": 13.2}, {"step": "Cl* + H* → HCl*", "times": "2", "rev-vdW-DF2": [1.38, 1.63, -3.2, -0.4, 1.7], "r²SCAN+rVV10": [1.62, 1.89, -6.0, -2.6, -0.3], "optB88-vdW": [1.44, 1.69, -3.9, -0.9, 1.2], "RPBE": [1.24, 1.66, -3.6, -0.6, 1.4], "bonds_at_the_saddle": "Cl–H 1.53 Å", "log10_prefactor": 14.0}, {"step": "HCl* → HCl(g)", "times": "2", "rev-vdW-DF2": [0.2, 0.2, 12.0, 12.2, 12.3], "r²SCAN+rVV10": [0.2, 0.2, 12.0, 12.2, 12.3], "optB88-vdW": [0.23, 0.23, 11.7, 11.9, 12.1], "RPBE": [-0.01, 0.0, 13.0, 13.1, 13.1], "log10_prefactor": 13.9}, {"step": "2 H* → H2*", "values": "as above"}, {"step": "H2* → H2(g)", "values": "as above"}, {"step": "H* + O* → OH*", "rev-vdW-DF2": [-0.78, 0.72, 5.7, 6.9, 7.8], "r²SCAN+rVV10": [-0.86, 0.81, 4.8, 6.1, 7.1], "optB88-vdW": [-0.68, 0.81, 4.7, 6.1, 7.1], "RPBE": [-0.75, 0.88, 4.0, 5.5, 6.6], "bonds_at_the_saddle": "O–H 1.48 Å", "log10_prefactor": 13.3}, {"step": "OH* + H* → H2O*", "rev-vdW-DF2": [1.16, 1.65, -4.2, -1.2, 0.8], "r²SCAN+rVV10": [1.35, 1.85, -6.3, -3.0, -0.6], "optB88-vdW": [1.26, 1.77, -5.5, -2.4, -0.1], "RPBE": [1.13, 1.73, -5.1, -2.0, 0.2], "bonds_at_the_saddle": "O–H 1.32 Å", "log10_prefactor": 13.2}, {"step": "H2O* → H2O(g)", "rev-vdW-DF2": [0.26, 0.26, 12.7, 13.0, 13.1], "r²SCAN+rVV10": [0.35, 0.35, 11.8, 12.2, 12.5], "optB88-vdW": [0.25, 0.25, 12.9, 13.1, 13.1], "RPBE": [-0.05, 0.0, 13.0, 13.1, 13.1], "log10_prefactor": 15.3}]}]}, "competing_reactions": {"fastest_steps_of_each_reactant_and_ligand": {"Ni(dmap)2*": [{"step": "Ni(dmap)2* → Ni(CH3N(CH3)CH2C(CH3)O)(dmap)* + H*", "values": "as above"}, {"step": "Ni(dmap)2* → Ni(dmap)* + dmap*", "rev-vdW-DF2": [-3.48, 0.68, 6.1, 7.3, 8.2], "r²SCAN+rVV10": [-3.6, 0.48, 8.3, 9.1, 9.7], "optB88-vdW": [-3.34, 0.61, 6.8, 7.9, 8.7], "RPBE": [-3.08, 0.76, 5.3, 6.6, 7.6], "bonds_at_the_saddle": "Ni–N 2.08 Å", "log10_prefactor": 13.3}, {"step": "Ni(dmap)2* → Ni(dmap)2(g)", "rev-vdW-DF2": [1.5, 1.5, 3.5, 6.0, 7.8], "r²SCAN+rVV10": [1.72, 1.72, 1.2, 4.1, 6.2], "optB88-vdW": [1.69, 1.69, 1.5, 4.4, 6.4], "RPBE": [-0.05, 0.0, 13.0, 13.1, 13.1], "log10_prefactor": 19.3}], "SiH3Cl*": [{"step": "SiH3Cl* → SiH3Cl(g)", "rev-vdW-DF2": [0.29, 0.29, 12.4, 12.7, 12.9], "r²SCAN+rVV10": [0.3, 0.3, 12.3, 12.7, 12.9], "optB88-vdW": [0.36, 0.36, 11.6, 12.1, 12.4], "RPBE": [-0.15, 0.0, 13.0, 13.1, 13.1], "log10_prefactor": 15.3}, {"step": "SiH3Cl* → SiH2Cl* + H*", "values": "as above"}, {"step": "SiH3Cl* → SiH3* + Cl*", "rev-vdW-DF2": [-0.89, 0.55, 5.9, 6.9, 7.5], "r²SCAN+rVV10": [-1.07, 0.61, 5.3, 6.3, 7.1], "optB88-vdW": [-0.88, 0.62, 5.2, 6.3, 7.0], "RPBE": [-0.76, 0.76, 3.6, 5.0, 5.9], "bonds_at_the_saddle": "Si–Cl 2.26 Å", "log10_prefactor": 11.7}], "dmap*": [{"step": "dmap* → CH3N(CH3)CHCH(CH3)O* + H*", "values": "as above"}, {"step": "dmap* → CH3N(CH3)CH2C(CH3)O* + H*", "rev-vdW-DF2": [0.61, 1.6, -1.9, 0.8, 2.7], "r²SCAN+rVV10": [0.63, 1.58, -1.7, 0.9, 2.8], "optB88-vdW": [0.57, 1.58, -1.8, 0.9, 2.8], "RPBE": [0.76, 1.6, -1.9, 0.8, 2.7], "bonds_at_the_saddle": "C–H 2.25 Å", "log10_prefactor": 14.8}]}, "the_precursor_alone": {"about": "One dose and purge of the precursor on the clean face at 400 °C, in rev-vdW-DF2's simulation.", "gases_given_off_less_taken_up_per_nm2": {"H2(g)": 11, "CH3NCH2(g)": 10, "Ni(dmap)2(g)": -10, "CH3N(CH3)CH2C(CH3)O(g)": 10, "CH3CHCH2(g)": 9.8, "C2H2(g)": 0.2, "C2H4(g)": 0.029}, "left_on_each_nm2": {"O*": 10, "CH2CHCH*": 0.27}, "one_of_its_routes": "1/3 NiSi2(s) + Ni(dmap)2(g) → 2/3 Ni2Si(s) + CH3N(CH3)CH2C(CH3)O(g) + CH3CHCH2(g) + CH3NCH2(g) + H2(g) + O*", "steps": [{"step": "Ni(dmap)2(g) → Ni(dmap)2*", "values": "as above"}, {"step": "Ni(dmap)2* → Ni(CH3N(CH3)CH2C(CH3)O)(dmap)* + H*", "values": "as above"}, {"step": "Ni(CH3N(CH3)CH2C(CH3)O)(dmap)* → Ni(dmap)* + CH3N(CH3)CH2C(CH3)O*", "values": "as above"}, {"step": "Ni(dmap)* → Ni* + dmap*", "values": "as above"}, {"step": "dmap* → CH3N(CH3)CHCH(CH3)O* + H*", "values": "as above"}, {"step": "CH3N(CH3)CHCH(CH3)O* → CH3N(CH2)CHCH(CH3)O* + H*", "values": "as above"}, {"step": "CH3N(CH2)CHCH(CH3)O* → CH3CH(O)CHN(CH2)CH2* + H*", "values": "as above"}, {"step": "CH3CH(O)CHN(CH2)CH2* → CH3CHCHN(CH2)CH2* + O*", "values": "as above"}, {"step": "CH3N(CH3)CH2C(CH3)O* → CH3N(CH3)CH2C(CH3)O(g)", "values": "as above"}, {"step": "CH3CHCHN(CH2)CH2* → CH2CHCHN(CH2)CH2* + H*", "values": "as above"}, {"step": "CH2CHCHN(CH2)CH2* → CH2NCH2* + CH2CHCH*", "values": "as above"}, {"step": "CH2NCH2* + H* → CH3NCH2*", "values": "as above"}, {"step": "CH2CHCH* + H* → CH3CHCH*", "values": "as above"}, {"step": "CH3CHCH* + H* → CH3CHCH2*", "values": "as above"}, {"step": "CH3CHCH2* → CH3CHCH2(g)", "values": "as above"}, {"step": "CH3NCH2* → CH3NCH2(g)", "values": "as above"}, {"step": "2 H* → H2*", "values": "as above"}, {"step": "H2* → H2(g)", "values": "as above"}, {"step": "Ni* → Ni(s)", "values": "as above"}, {"step": "2/3 NiSi2(s) → 1/3 Ni2Si(s) + Si*", "times": "2", "reaction_energy_eV": {"rev-vdW-DF2": 0.22, "r²SCAN+rVV10": 0.38, "optB88-vdW": 0.13, "RPBE": 0.14}}, {"step": "1/2 Ni(s) + Si* → 1/2 NiSi2(s)", "times": "2", "reaction_energy_eV": {"rev-vdW-DF2": -0.59, "r²SCAN+rVV10": -0.73, "optB88-vdW": -0.47, "RPBE": -0.49}}]}, "by_thermodynamics": {"about": "Each reactant's most favourable overall reaction by itself or with the film, whatever its rate, among the calculated solids and this network's gases, by rev-vdW-DF2's free energy at 300 °C.", "Ni(dmap)2": {"reaction": "27/2 NiSi2(s) + Ni(dmap)2(g) → 1/2 Si3N4(s) + 29/2 NiSi(s) + SiO2(s) + 10 SiC(s) + 12 H2(g)", "electronic energy, and free energy at 200, 300 and 400 °C with each gas at 1 bar, in eV": {"rev-vdW-DF2": [-12.47, -20.58, -21.72, -22.88], "r²SCAN+rVV10": [-12.01, -20.13, -21.27, -22.43], "optB88-vdW": [-14.07, -22.19, -23.32, -24.49], "RPBE": [-8.52, -16.64, -17.78, -18.94]}, "agreement": "The functionals agree on the sign at 300 °C, where they differ by up to 5.54 eV, or 26% of its mean size."}, "SiH3Cl": {"reaction": "SiH3Cl(g) → 3/4 Si(s) + 1/4 SiCl4(g) + 3/2 H2(g)", "electronic energy, and free energy at 200, 300 and 400 °C with each gas at 1 bar, in eV": {"rev-vdW-DF2": [-0.21, -0.53, -0.59, -0.65], "r²SCAN+rVV10": [-0.18, -0.5, -0.56, -0.62], "optB88-vdW": [-0.17, -0.5, -0.56, -0.62], "RPBE": [-0.01, -0.33, -0.39, -0.45]}, "agreement": "The functionals agree on the sign at 300 °C, where they differ by up to 0.20 eV, or 38% of its mean size."}}, "decomposition_in_the_gas": {"method": "Single points in Gaussian bases in our DFT code, on PBE0-D3(BJ) structures, for the single steps that a search with the learned potential OrbMol-v2 found likeliest. Saddles have transition-state theory's rates, and bonds that break without one a ceiling, from rejoining at every collision. The rates are for 10 Pa of the vapour in 100 Pa of N2, and are forward ones alone, so less is lost where the products rejoin. Surfaces, chains and routes of several steps aren't counted, and can be far faster. Against 5 measured rates of silanes' and aluminium alkyls' eliminations at high pressure, the rates were off by a mean factor of 18.1 in ωB97M-V, 19.8 in PBE0-D3(BJ) and 86.0 in r²SCAN-D4. As free-energy barriers, in ωB97M-V, 8 differences between them of over 0.2 eV (0.68 on average) were 29% off, and 100% had the right sign. So ωB97M-V missed our pass mark (tenfold, with differences under 50% off and 85% right in sign). No transition metal's rate was checked, nor the slowing at low pressure. These rates aren't in the simulation.", "Ni(dmap)2": {"fastest_at_400_°C": "Ni(dmap)2 → NiH(dmap) + CH3N(CH3)CH2C(CH3)O", "doubts": ["Some of these results are doubtful; see the notes after them."], "log10 of the calculated channels' forward rate per second at 200, 300 and 400 °C": {"ωB97M-V": [-4.7, -1.4, 0.9], "PBE0-D3(BJ)": [-3.3, -0.3, 1.9], "r²SCAN-D4": [-3.3, 0.2, 2.5], "ωB97M(2)": [-8.7, -3.2, 0.1], "CCSD(T)": [-6.8, -1.6, 0.8]}, "notes_on_the_results": {"doubts": ["The total lacks Ni(dmap)2 → Ni(dmap)(CH3) + CH3N(CH3)CH2CHO, which has no rate but may be faster.", "The fastest channel, Ni(dmap)2 → NiH(dmap) + CH3N(CH3)CH2C(CH3)O, needs a change of spin, so its real rate may be lower by many powers of ten.", "ωB97M-V's energy of Ni(dmap)2 → NiH(dmap) + CH3N(CH3)CH2C(CH3)O is 44 kJ/mol below CCSD(T)'s 293 (both electronic), so the main value is unsure.", "The energy of Ni(dmap)2 → NiH(dmap) + CH3N(CH3)CH2C(CH3)O by ωB97M(2) lies 49 kJ/mol outside the other functionals' 243 to 262 (all electronic). Either side may be wrong."]}}, "SiH3Cl": {"fastest_at_400_°C": "SiH3Cl → SiHCl + H2", "log10 of the calculated channels' forward rate per second at 200, 300 and 400 °C": {"ωB97M-V": [-16.1, -11.2, -7.7], "PBE0-D3(BJ)": [-14.9, -10.2, -6.9], "r²SCAN-D4": [-14.4, -9.8, -6.6], "ωB97M(2)": [-17.2, -12.1, -8.5], "CCSD(T)": [-16.5, -11.5, -8.0]}}}}, "simulated_growth": {"about": "Simulated every 25 °C. Growth is the metal's atoms a nm² in the last cycle, and counts from 0.15. It's unlimited, as in chemical vapour deposition, if it's over 30 or if a dose of the precursor by itself still deposits over a quarter as much after 200 to 1,900 s of it, on the shared steps, which lack any traps or routes that this cycle's add. That deposit may then still be changing, by tenfold or more. What one reactant deposits otherwise is named at about that share, and etching is a net loss of the metal. Such rates assume an endless supply of gas. Self-limited growth needn't be saturated, since the cycle may clear the residues that stop a reactant by itself. A window is where growth is self-limited, the metal's share of the deposit is within 9 at.% of the film's, the precursor doesn't go on depositing with its residues, and no foreign solid is named. One is named only if it's favoured at the end of every dose (in unlimited growth, of the precursor's), among the elements and the incomplete set of compounds, nearly all binary, that were calculated. The face also has to hold over one atom a nm² of each of its foreign elements, even if only in whole ligands, so a solid may be favoured within a window too. Of several, the one that gains most for each of its atoms is named, though another may be more stable. Wherever growth passed those tests as self-limited, up to five cycles were also run with the precursor's dose 100 times as long, and likewise with that of any co-reactant with Al or Zn. The precursor's part of a deposit is its metal, and that co-reactant's is all the rest. Unless that part was then under 4.5 atoms a nm², or under 7.5 times the usual growth, whole runs followed with the dose 10 and 100 times as long, and one that swings gives its mean. A rise from one length to the next is steep if each usual dose's length adds over 0.15 atoms a nm², and over a quarter of the usual growth. Growth doesn't count as self-limited where that part passes 45 atoms a nm² (80 for the precursor on a metal, with a co-reactant of Si or B, or with one of Al or Zn where the precursor alone deposits under 0.15) with or after a steep rise, even if it then levels off. Where the hundredfold dose gave under 45, but over 13.5 and over 22.5 times the usual growth, a dose 1,000 times as long was run too, which counts only if its own rise is steep. All those runs start from the clean face, which a longer dose can poison sooner, so a rise can be missed. The amounts are given up to 400 °C, and not for the further runs. All four functionals put every checked deposition from a halide, a carbonyl or RuO4 too far uphill, by about half of its enthalpy's mean size, so a lack of growth, or etching, may be false even where they agree.", "doubt": "Any metal from the precursor by itself grows at this compound face's rates, though it would soon cover the face, so such growth may be false. The precursor's carbon has no sink in the model's main runs, so any that stays shuts the face, and limits the growth by assumption. A lack of deposition by the precursor alone, or a window's upper end, is therefore no sign that it's stable. In the other limit, if its carbon can also become graphite with no barrier, which may be too easy, the precursor alone still stops up to 650 °C in rev-vdW-DF2. Other residues, or fragments that don't reach bare C, can still shut the face, so that is no sign of stability either. Near or below the simulated amounts of O*, DFT's layers rebuild the face or react, so their saturation is unsure, and a real face may go on reacting.", "rev-vdW-DF2": {"outcomes": {"50 to 575 °C": "no growth of NiSi2, with solid SiO2 favoured", "600 to 650 °C": "unlimited growth, with solid SiO2 favoured"}, "°C": [100, 150, 200, 250, 300, 350, 400], "Ni in a cycle": [0, 0, 0, 0.026, 0, 0, 0], "Si in a cycle": [0, 0, 0.0058, 0.053, 0, 0, 0], "Ni from the precursor alone, with no sink for its carbon": [0, 0, 0, 0.021, 0, 0, 0.005], "Ni from the precursor alone, if its residues can form solids, and its carbon graphite, with no barrier": [0, 0, 0, 0.021, 0, 0, 0], "still_changing_in_the_last_cycle": "200 and 250 °C", "earlier_cycles_that_did_grow_where_the_last_doesn't,_if_ten_or_more": {"275 °C": 16, "300 °C": 12}, "C left in broken ligands by its first dose": [6.4, 12, 17, 12, 6.0, 2.5, 0.86], "at_400_°C_where_the_cycles_give_no_growth": {"left_on_each_nm2": {"Si*": 16, "O*": 11}, "most_limiting_step": "None was confirmed. Making CH2CHCH* → C2H2* + CH2* ten times faster both ways raises the growth a few cycles later from 0.00032 to 0.00066, the most of 33 tried that pile up no residue, but that gain fades. Over the last 20 of 200 more cycles the mean growth is 0.00028 with that haste, and 0.00023 without. No other step was followed so long."}}, "r²SCAN+rVV10": {"outcomes": {"50 to 625 °C": "no growth of NiSi2, with solid SiO2 favoured", "650 °C": "unlimited growth, with solid SiO2 favoured"}, "°C": [100, 150, 200, 250, 300, 350, 400], "Ni in a cycle": [0, 0, 0, 0.034, 0.036, 0, 0], "Si in a cycle": [0, 0.01, 0.054, 0.068, 0.073, 0, 0], "Ni from the precursor alone, with no sink for its carbon": [0, 0, 0, 0, 0.024, 0, 0], "Ni from the precursor alone, if its residues can form solids, and its carbon graphite, with no barrier": [0, 0, 0, 0, 0.024, 0, 0], "still_changing_in_the_last_cycle": "175 and 225 to 300 °C", "earlier_cycles_that_did_grow_where_the_last_doesn't,_if_ten_or_more": {"300 °C": 29, "325 °C": 21, "350 °C": 12}, "C left in broken ligands by its first dose": [8.9, 10, 20, 19, 16, 5.8, 2.7], "at_400_°C_where_the_cycles_give_no_growth": {"left_on_each_nm2": {"Si*": 16, "O*": 11}, "most_limiting_step": "The face is still slowly filling with O, of which the doses remove less than they bring."}}, "optB88-vdW": {"outcomes": {"50 to 550 °C": "no growth of NiSi2, with solid SiO2 favoured", "575 to 650 °C": "unlimited growth, with solid SiO2 favoured"}, "°C": [100, 150, 200, 250, 300, 350, 400], "Ni in a cycle": [0, 0, 0.0052, 0, 0, 0, 0], "Si in a cycle": [0, 0.089, 0.011, 0.0062, 0, 0, 0], "Ni from the precursor alone, with no sink for its carbon": [0, 0, 0, 0.027, 0.013, 0.014, 0.019], "Ni from the precursor alone, if its residues can form solids, and its carbon graphite, with no barrier": [0, 0, 0, 0.027, 0.013, 0.014, 0.019], "still_changing_in_the_last_cycle": "150 to 175 and 225 to 250 °C", "earlier_cycles_that_did_grow_where_the_last_doesn't,_if_ten_or_more": {"250 °C": 28, "275 °C": 13, "300 °C": 10}, "C left in broken ligands by its first dose": [6.4, 16, 20, 18, 7.1, 6.2, 3.5], "at_400_°C_where_the_cycles_give_no_growth": {"left_on_each_nm2": {"Si*": 16, "O*": 11}, "most_limiting_step": "C* + O* → CO*, in the dose and purge of SiH3Cl. Its barrier on the bare face is 0.96 eV. Made ten times faster both ways, it raises the growth a few cycles later from 0.00045 to 0.00085, the most of 31 tried that pile up no residue. Over the last 20 of 200 more cycles the mean growth is 0.0006 with that haste, and 0.00031 without."}}, "RPBE": {"outcomes": {"50 to 650 °C": "no growth of NiSi2"}, "°C": [100, 150, 200, 250, 300, 350, 400], "Ni in a cycle": [0, 0, 0, 0, 0, 0, 0], "Si in a cycle": [0, 0, 0, 0, 0, 0, 0.0054], "Ni from the precursor alone, with no sink for its carbon": [0, 0, 0, 0, 0, 0, 0], "Ni from the precursor alone, if its residues can form solids, and its carbon graphite, with no barrier": [0, 0, 0, 0, 0, 0, 0], "still_changing_in_the_last_cycle": "475 and 625 °C", "C left in broken ligands by its first dose": [0, 0, 0, 0, 0, 0, 0], "at_400_°C_where_the_cycles_give_no_growth": {"left_on_each_nm2": {"Si*": 1.6}, "most_limiting_step": "Ni(dmap)2* → Ni(CH3N(CH3)CH2C(CH3)O)(dmap)* + H*, in the dose and purge of Ni(dmap)2. Its barrier on the bare face is 0.69 eV. Made ten times faster both ways, it raises the growth a few cycles later from 6.2e-05 to 0.00057, the most of 30 tried that pile up no residue. Over the last 20 of 200 more cycles the mean growth is 0.00054 with that haste, and 6.2e-05 without."}}, "rev-vdW-DF2, if every adsorbate crowds every other": {"50 to 500 °C": "no growth of NiSi2, with solid SiO2 favoured", "525 to 600 °C": "self-limited growth, with solid SiO2 favoured", "625 to 650 °C": "growth, with solid SiO2 favoured; the deposit rises steeply with a longer dose of Ni(dmap)2, to several layers"}, "rev-vdW-DF2, if a metal atom can join or leave the film with one halogen, as at a kink": {"50 to 575 °C": "no growth of NiSi2, with solid SiO2 favoured", "600 to 650 °C": "unlimited growth, with solid SiO2 favoured"}}, "one_simulated_cycle": {"about": "Cycle 100 of rev-vdW-DF2's simulation at 400 °C, on each nm². Only the largest amounts are given.", "doses": [{"dose": "Ni(dmap)2", "gases_given_off_less_taken_up": {}, "left_after_its_purge": {"Si*": 16, "O*": 11}, "change_in_solids": {}}, {"dose": "SiH3Cl", "gases_given_off_less_taken_up": {}, "left_after_its_purge": {"Si*": 16, "O*": 11}, "change_in_solids": {}}]}, "simulated_window_up_to_400_°C": {"rev-vdW-DF2": "none", "r²SCAN+rVV10": "none", "optB88-vdW": "none", "RPBE": "none", "agreement": "No functional has one.", "rev-vdW-DF2, if every adsorbate crowds every other": "none", "rev-vdW-DF2, if a metal atom can join or leave the film with one halogen, as at a kink": "none"}}